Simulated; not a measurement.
{"formula": "CrV3S6", "space_group": "P-1", "property": "Bader charges", "method": {"name": "r²SCAN, with Bader's analysis of the density", "program": "our DFT code", "known_error": "In our tests on over 100 crystals, our DFT code's and VASP's mean charges of an element differed by 0.01 e in the median, and by about 0.3 e at most, in perchlorates, where our DFT code's match a calculation with all the electrons."}, "notes": ["A Bader charge is not an oxidation state: in a salt it's usually smaller, and in an alloy it also counts how the atoms share the space.", "Our own script averages the atoms' charges, and gives any maximum of the density on a bond between two like atoms of a non-metal or metalloid to those atoms.", "Electrons between the atoms, as in an electride, count as an atom's unless the density has a maximum there.", "The remaining notes are on the crystal's structure and ground state.", "Without a U, r²SCAN can turn an insulating sulfide or selenide with moments into a metal, as r²SCAN did GaV₄S₈ in our tests, though most such metals had no gap in HSE06 either.", "r²SCAN can give a metal moments that are too large, or that the real one lacks, and can choose the wrong order."], "caution": "The crystal's structure or ground state is in some doubt; see the notes after the results.", "values": {"mean_charges_e": {"Cr": 1.37, "V": 1.52, "S": -0.99}, "mean_basin_volumes_Å3": {"Cr": 9.6, "V": 9.3, "S": 22.1}}, "structure": {"cell": {"a": 5.856, "b": 5.934, "c": 6.562, "alpha": 90.07, "beta": 115.7, "gamma": 120.33}, "sites": [["Cr", "1a", 0, 0, 0], ["V", "1g", 0, 0.5, 0.5], ["V", "2i", 0.3631, 0.1835, 0.5141], ["S", "2i", 0.1507, 0.9136, 0.739], ["S", "2i", 0.1599, 0.7493, 0.2454], ["S", "2i", 0.5008, 0.5901, 0.7514]], "relaxed_in": "r²SCAN", "starting_structure": "a calculated one from the Alexandria database"}, "ground_state": {"method": "r²SCAN", "program": "our DFT code", "energy_above_hull_meV_per_atom": 39, "magnetic_order": "antiferromagnetic"}, "notes_on_the_results": {"notes": ["The remaining notes are on the crystal's structure and ground state.", "Against the structure on which the magnetic orders were first compared, the lowest one's relaxation strains the crystal by up to 1.8% and shifts atoms by up to 0.13 Å."]}, "run_times": {"this_property": ["Our DFT code, r²SCAN single point with Bader charges (20 atoms, 350 k-points, spin-polarised): 3.1 min on 16 vCPUs (AMD EPYC)."]}}